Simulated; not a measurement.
{"step": "Cu(cyclo[CH2CH2CHCHCH2CHCHCH])(hfac)* → Cu(hfac)* + cyclo[CH2CH2CHCHCH2CHCHCH]*", "abbreviations": {"hfac": "hexafluoroacetylacetonate, C5HO2F6"}, "face": "Cu(111)", "about": "Part of a network of reactions for the thermal atomic layer deposition of Cu on itself. The slab was cut from the crystal at rev-vdW-DF2's lattice (a = 3.608 Å), and is 6.2 Å thick, with its lowest 50% of atoms held. In rev-vdW-DF2's tests of this slab with Cl, CO and an adatom, a finer k-mesh than the energies' moved an energy of adsorption by up to 0.02 eV (1.4%), a wider cell (where the site was the same) by 0.03 eV (2.2%), and more held layers by 0.04 eV (3.0%), where the percentages are of those energies' mean size.", "method": "Plane-wave PAW DFT in our DFT code. rev-vdW-DF2 made the structures and vibrations, from starts that learned potentials proposed, and r²SCAN+rVV10, optB88-vdW and RPBE are single points on those structures. optB88-vdW is close kin to rev-vdW-DF2, so their agreement shows little, and RPBE has no dispersion, so it binds large fragments too weakly. A star marks what is adsorbed. Each fragment is alone in its cell on a clean face, where a film that grows is crowded and rough. Energies are electronic, with no zero-point energy unless they say so. The slab is Cu100, with its lowest 50 atoms held, in a cell of 1.41 nm² by 25 Å, with a dipole correction. Its k-mesh is 2×2 shifted for structures and 3×3 shifted for energies, which are extrapolated from a Gaussian smearing of 0.2 eV. Each energy had a search for lower electronic states. rev-vdW-DF2's also tested for a magnet, and the other methods have spin only where it found one. Wavenumbers are with the slab held still, so by the reduced mass the stretch of a bond to one of its atoms is too low, by up to about half where that atom is much the lighter. Reactants and products are each at their lowest found, and apart, from runs that aren't among those timed here. Atoms count as bonded within 1.22 times the sum of their covalent radii plus 0.1 Å, and hollows of different stacking aren't told apart.", "search": "The learned potential PET-MAD began 32 scans, and refined the lowest, which it also tried at 24 other places. Another learned potential climbed from 32 copies of the lowest tops. DFT tried 1 of the lowest paths, and a lower one may exist. Moves between sites and conformers are taken to be faster than the step. One calculator jumped between all these structures, which is the likely cause of any warning on its trajectory's energy.", "known_errors": ["Against 15 barriers of small molecules on Ru, Rh, Ir and NiAl, derived from measurements (three are those of functionals that match molecular beams, one of them RPBE), the mean absolute error was 0.41 eV (46% of the mean size) in rev-vdW-DF2, 0.50 (55%) in r²SCAN+rVV10, 0.35 (39%) in optB88-vdW and 0.16 (18%) in RPBE. On average rev-vdW-DF2 put the 7 from the gas 0.56 eV (77%) too low, the 5 splittings on the surface 0.29 eV (31%) too low and the 3 recombinations 0.28 eV (22%) too high. In rev-vdW-DF2, 29 differences between them of over 0.2 eV (0.87 on average) were 58% off, and 86% had the right sign. So rev-vdW-DF2 missed our pass mark (0.2 eV and 25%, with differences under 50% off and 85% right in sign). RPBE met it. Trends between faces are barely tested. No measured case had a halogen, a precursor or a large ligand, or was on Mo or a silicide.", "In all 26 whole reactions that were checked against tabulated enthalpies (of metal halides, carbonyls and RuO₄), all four methods put the way from the gaseous precursor to the film too far uphill, by a mean 1.6 to 1.9 eV a molecule (47% to 57% of the mean size). Their spread doesn't show this error, and how it's shared among the steps is unknown.", "A random 162 steps were searched again on PET-MAD alone, about three times as hard and from another seed. In rev-vdW-DF2 its top was over 0.1 eV lower (about 14% of a typical barrier) in 24, and that much higher in 11. Only 10 of the lower ones were converged saddles that lead to the products, and those were at most 0.5 eV lower.", "As a test of the program alone, VASP made r²SCAN+rVV10 single points on the same structures for 1099 steps of smaller fragments without spin. Its barriers differed from our DFT code's by a mean 0.004 eV (0.6% of their mean size), and by at most 0.03."], "outcome": "On the lowest proposed path DFT found no saddle, and its start relaxed straight to the products. The top is no stationary point: DFT relaxed it with its reacting coordinates held where PET-MAD's path was highest, and with springs on any other bond within the adsorbate that was about to part.", "top_above_the_reactants_eV": {"rev-vdW-DF2": 0.03, "r²SCAN+rVV10": -0.02, "optB88-vdW": 0.09, "RPBE": 0.05, "range": "0.11 eV, of values near zero (0.11 eV without RPBE)"}, "reaction_energy_eV": {"rev-vdW-DF2": 0.1, "r²SCAN+rVV10": 0.15, "optB88-vdW": 0.22, "RPBE": -0.65, "range": "0.87 eV, 311% of their mean size (0.12 eV without RPBE)", "signs": "differ, but only by RPBE's"}, "rates": {"about": "By transition-state theory, at kT/h over the highest in free energy of the top and the two sides, with no tunnelling, diffusion or count of equivalent paths. Where two fragments meet, a constant is per site, and is to be multiplied by both coverages. The adsorbate's atoms vibrate harmonically on a rigid slab, with imaginary modes and those under 50 cm⁻¹ raised to that, which understates the entropy of what is loosely bound.", "°C": [200, 300, 400], "forward": {"rev-vdW-DF2_zero_point_change_to_the_top_eV": 0.0, "rev-vdW-DF2_prefactor_over_the_top_at_300_°C_per_s": "9.5e+11", "log10_rate_constant_per_s": {"rev-vdW-DF2": [11.7, 11.7, 11.8], "r²SCAN+rVV10": [11.2, 11.6, 11.9], "optB88-vdW": [10.5, 11.0, 11.3], "RPBE": [11.5, 11.6, 11.6], "range": [1.2, 0.7, 0.6], "range_without_RPBE": [1.2, 0.7, 0.6]}}, "backward": {"rev-vdW-DF2_zero_point_change_to_the_top_eV": -0.04, "rev-vdW-DF2_prefactor_over_the_top_at_300_°C_per_s": "5.9e+11", "log10_rate_constant_per_s": {"rev-vdW-DF2": [12.9, 12.7, 12.6], "r²SCAN+rVV10": [13.0, 13.1, 13.1], "optB88-vdW": [13.0, 13.1, 13.0], "RPBE": [4.8, 6.0, 6.9], "range": [8.2, 7.1, 6.2], "range_without_RPBE": [0.1, 0.4, 0.5]}}}, "in_rev-vdW-DF2": {"apart": {"Cu(cyclo[CH2CH2CHCHCH2CHCHCH])(hfac)*": "Cu to 3 Cu; C to 1 Cu", "Cu(hfac)*": "Cu to 3 Cu", "cyclo[CH2CH2CHCHCH2CHCHCH]*": "C to 1 Cu (×2)"}, "along_the_path": {"top": {"eV_against_the_top_on_the_structures_mesh": 0.0, "parting_Cu1–C19_Å": 2.63, "bonded": "Cu to 3 Cu; C to 1 Cu (×3)"}, "after": {"eV_against_the_top_on_the_structures_mesh": -0.07, "parting_Cu1–C19_Å": 3.28, "bonded": "Cu to 3 Cu; C to 1 Cu (×5)"}}, "at_the_top": {"bonds_to_the_slab_Å": {"Cu1–Cu(s)": [2.36, 2.38, 2.56], "C4–Cu(s)": [2.14], "C9–Cu(s)": [2.38], "C19–Cu(s)": [2.25]}, "own_bonds_Å": {"C2–C4": 1.42, "C4–C6": 1.52, "C6–C9": 1.51, "C9–C11": 1.37, "C11–C13": 1.5, "C13–C16": 1.52, "C2–C19": 1.42, "C16–C19": 1.52, "Cu1–O21": 2.04, "O21–C22": 1.26, "C22–C23": 1.4, "C23–C25": 1.4, "Cu1–O26": 2.02, "C25–O26": 1.26, "C25–C27": 1.55, "C27–F28": 1.36, "C27–F29": 1.36, "C27–F30": 1.34, "C22–C31": 1.55, "C31–F32": 1.36, "C31–F33": 1.34, "C31–F34": 1.36}, "bader_charge_e": -0.47, "bader_charges_e": {"Cu1": 0.49, "C2": -0.09, "C4": -0.12, "C6": 0.06, "C9": -0.09, "C11": -0.09, "C13": 0.04, "C16": 0.06, "C19": -0.15, "O21": -1.11, "C22": 0.85, "C23": -0.04, "C25": 0.85, "O26": -1.11, "C27": 1.73, "F28": -0.62, "F29": -0.64, "F30": -0.64, "C31": 1.73, "F32": -0.62, "F33": -0.64, "F34": -0.64}, "work_function_eV": {"clean": 5.04, "with_it": 4.64}, "d_band_centre_of_the_bonded_atoms_when_clean_eV": -2.45, "largest_move_of_a_slab_atom_Å": 0.43, "wavenumbers_cm-1": "13 16 20 24 28 29 56 60 68 74 75 90 109 114 122 128 151 166 177 210 217 221 245 251 259 266 288 290 298 335 373 394 438 462 487 504 509 543 553 557 634 643 688 693 703 710 721 741 761 778 780 796 814 856 880 920 923 950 960 1007 1023 1053 1057 1063 1069 1110 1128 1132 1140 1158 1191 1201 1213 1228 1262 1270 1312 1314 1325 1350 1372 1376 1387 1407 1435 1445 1464 1511 1565 1592 2805 2874 2887 2898 2909 2932 2948 2964 2975 2991 3005 3122", "structure_Å": "Cu1 0.00 0.00 1.83; C2 -3.71 -0.52 2.25; H3 -3.87 0.55 2.05; C4 -4.90 -1.29 2.27; H5 -5.80 -0.67 2.38; C6 -5.05 -2.64 2.94; H7 -4.85 -2.53 4.02; H8 -6.12 -2.90 2.87; C9 -4.28 -3.83 2.42; H10 -4.92 -4.70 2.19; C11 -2.94 -4.12 2.46; H12 -2.69 -5.16 2.22; C13 -1.78 -3.37 3.04; H14 -1.41 -4.00 3.87; H15 -0.94 -3.35 2.31; C16 -2.00 -1.96 3.58; H17 -1.06 -1.67 4.06; H18 -2.76 -1.99 4.38; C19 -2.37 -0.84 2.61; H20 -1.83 0.09 2.84; O21 1.16 -1.18 3.02; C22 2.17 -0.66 3.57; C23 2.42 0.69 3.84; H24 3.36 0.96 4.31; C25 1.49 1.71 3.56; O26 0.37 1.62 2.98; C27 1.89 3.14 4.01; F28 1.96 3.22 5.37; F29 3.11 3.48 3.53; F30 1.01 4.06 3.59; C31 3.24 -1.67 4.05; F32 3.13 -1.89 5.39; F33 3.12 -2.86 3.43; F34 4.50 -1.21 3.83; Cu(s) 1.54 0.92 -0.01; Cu(s) 0.31 -1.34 -0.09; Cu(s) -1.02 1.00 -0.08; Cu(s) -4.85 -1.29 0.13; Cu(s) -3.54 -3.53 0.18; Cu(s) -2.15 -1.18 0.40"}}, "notes": ["Whatever has over nine atoms other than H is in a wider cell than the rest. Each energy is taken against its own cell's clean slab.", "In rev-vdW-DF2, r²SCAN+rVV10, optB88-vdW the top lies below the reactants or the products, so the barrier is only the rise to the higher of those."], "run_times": ["a search for a fragment's poses with the learned potential PET-MAD (134 atoms): 1,946 s on 16 vCPUs (AMD EPYC).", "a search for a step's saddles with the learned potential PET-MAD (134 atoms): 2,806 s on 16 vCPUs (Intel Xeon).", "rev-vdW-DF2 search for a saddle and its ends in our DFT code, with the learned potential PET-MAD choosing the steps, 2 runs (134 atoms): 722 to 3,672 s each on 16 vCPUs (AMD EPYC, Intel Xeon).", "rev-vdW-DF2 relaxation of a slab in our DFT code (100 atoms): 52 s on 16 vCPUs (AMD EPYC).", "rev-vdW-DF2 single point on a slab in our DFT code, with a search for lower electronic states, 3 runs (100 to 134 atoms): 39 to 2,961 s each on 16 vCPUs (AMD EPYC, Intel Xeon).", "r²SCAN+rVV10 single point on a slab in our DFT code, with a search for lower electronic states, 2 runs (100 to 134 atoms): 264 to 317 s each on 16 vCPUs (AMD EPYC).", "optB88-vdW single point on a slab in our DFT code, with a search for lower electronic states, 2 runs (100 to 134 atoms): 194 to 220 s each on 16 vCPUs (AMD EPYC, Intel Xeon).", "RPBE single point on a slab in our DFT code, with a search for lower electronic states, 2 runs (100 to 134 atoms): 118 to 178 s each on 16 vCPUs (Intel Xeon).", "searches for saddles and their ends with a learned potential, and not DFT (134 atoms): 24 s on one shared H100.", "rev-vdW-DF2 force constants of an adsorbate by finite differences in our DFT code, 6 runs (134 atoms): 1,107 to 5,545 s each on 16 vCPUs (AMD EPYC, Intel Xeon)."]}